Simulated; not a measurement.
{"formula": "HfCrSb4", "space_group": "Cm", "property": "electric field gradients and quadrupole couplings", "method": {"name": "r²SCAN", "program": "dft", "known_error": "In our tests on 74 crystals, none a known magnet or with a U, 83 quadrupole couplings lay typically 10% from the measured ones, but small ones can be far off, and in four salts with nearly degenerate d orbitals Fe's Mössbauer splittings were mostly 1.6 to 3 times too large."}, "notes": ["The gradients are for atoms at rest. Vzz is the tensor's principal value of largest size. A coupling is the size of eQVzz/h, for the isotope's tabulated quadrupole moment Q (Stone, IAEA, INDC(NDS)-0833, 2021). A site's number counts its element's sites in the structure's order.", "Spin–orbit coupling is left out, which can move the gradients at and beside Hf and Sb. In our tests it moved some heavy elements' by next to nothing, and Bi's in Bi₂Se₃ by over half.", "The gradients are those of the magnetic state, whose order, uneven filling of the orbitals or slight distortion can give a site a gradient or an asymmetry that the structure's symmetry forbids. Where it makes a site's atoms differ, the largest is given. An NQR line leaves out the hyperfine field of that order, which would split it.", "The remaining notes are on the crystal's structure and ground state.", "r²SCAN puts the magnetic metals Cr, Fe and Co too low in energy beside many of their compounds, so one that has been made can seem unstable, most of all where that element is among its competing phases.", "r²SCAN can give a metal moments that are too large, or that the real one lacks, and can choose the wrong order."], "caution": "Some of these results are doubtful; see the notes after them.", "structure": {"cell": {"a": 10.182, "b": 3.858, "c": 8.365, "beta": 118.47}, "sites": [["Hf", "2a", 0, 0, 0], ["Cr", "2a", 0.2984, 0, 0.3794], ["Sb", "2a", 0.2927, 0, 0.7256], ["Sb", "2a", 0.557, 0, 0.2951], ["Sb", "2a", 0.7438, 0, 0.0741], ["Sb", "2a", 0.9758, 0, 0.6288]], "relaxed_in": "r²SCAN", "starting_structure": "a guess, made by putting other elements into another crystal's structure, and relaxing or resizing it with learned potentials"}, "values": {"sites": {"Hf": {"Vzz_1e21_V_per_m2": 4.84, "asymmetry": 0.72, "isotope": "177Hf", "quadrupole_coupling_size_MHz": 394, "highest_NQR_line_MHz": 79.8}, "Cr": {"Vzz_1e21_V_per_m2": -1.38, "asymmetry": 0.31, "isotope": "53Cr", "quadrupole_coupling_size_MHz": 5.02, "highest_NQR_line_MHz": 2.55}, "Sb1": {"Vzz_1e21_V_per_m2": 27.2, "asymmetry": 0.69, "Vzz_axis": "at 31° to its shortest bond (to Sb)", "isotope": "121Sb", "quadrupole_coupling_size_MHz": 357, "highest_NQR_line_MHz": 99.5}, "Sb2": {"Vzz_1e21_V_per_m2": 23.2, "asymmetry": 0.75, "Vzz_axis": "at 42° to its shortest bond (to Cr)", "isotope": "121Sb", "quadrupole_coupling_size_MHz": 305, "highest_NQR_line_MHz": 83.9}, "Sb3": {"Vzz_1e21_V_per_m2": 18.5, "asymmetry": 0.89, "Vzz_axis": "at 70° to its shortest bond (to Hf)", "isotope": "121Sb", "quadrupole_coupling_size_MHz": 242, "highest_NQR_line_MHz": 65.3}, "Sb4": {"Vzz_1e21_V_per_m2": -27.7, "asymmetry": 0.86, "Vzz_axis": "at 48° to its shortest bond (to Cr)", "isotope": "121Sb", "quadrupole_coupling_size_MHz": 364, "highest_NQR_line_MHz": 98.4}}}, "ground_state": {"method": "r²SCAN", "program": "dft", "energy_above_hull_meV_per_atom": 125, "magnetic_order": "antiferromagnetic"}, "notes_on_the_results": {"notes": ["By Löwdin's projections, Sb1's p orbital along the axis of Vzz holds 0.93 electrons, and the two across it 1.19 each on average; Sb2's p orbital along the axis of Vzz holds 1.04 electrons, and the two across it 1.20 each on average; Sb4's p orbital along the axis of Vzz holds 1.30 electrons, and the two across it 1.02 each on average. These counts move charge from anions to cations, so they compare only between sites with like neighbours, and to about 0.03 electron. In our tests such counts followed large changes of a gradient, but not always those of about 10%.", "At Hf and Cr, a coarser mesh of k-points may change the gradient by up to a quarter, or by 0.04 × 10²¹ V/m² where it is small.", "Where the asymmetry is near 1, Vzz's sign and axis say little."]}, "run_times": {"this_property": ["r²SCAN single point with electric field gradients, 2 runs (12 atoms, spin-polarised): 2.1 min (400 k-points) and 7.0 min (800 k-points) on 16 vCPUs.", "r²SCAN single point (12 atoms, 400 k-points, spin-polarised): 4.3 min on 16 vCPUs (Intel Xeon).", "Together these used 3.6 vCPU-hours."]}}